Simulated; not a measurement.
{"formula": "CaLaCuGe", "space_group": "F-43m", "property": "relaxed structure and formation energy", "method": {"name": "r²SCAN", "program": "dft", "known_error": "On alloys and other crystals with few anions or none in our tests, it missed measured formation enthalpies by 0.05 eV per atom and volumes by 1.5% on average. Its competing phases and elements may have used any of our builds. Put on one zero, their energies agreed within 0.13 meV per atom in nine of ten, but about one magnetic run in fifty ended in another state."}, "notes": ["A learned potential took the relaxation's first steps, and DFT finished it. No distortion of lower symmetry was looked for, except any that an order of spins or orbitals brings, so the crystal may be unstable against one.", "The hull is built from a list of measured and predicted phases of these elements, in the same method. Most of those were relaxed by a learned potential and then loosely by DFT, which in a few left the potential's cell as it was.", "In our tests the cohesive energies of 22 transition metals missed by 0.4 eV per atom on average, and a compound carries its elements' errors in proportion.", "The states at the Fermi level are averaged over about 0.1 eV.", "The formation energy is relative to fcc Ca, double hcp La, fcc Cu and diamond Ge.", "Our list of phases has no other structure of this formula, so none was compared."], "structure": {"cell": {"a": 7.292}, "sites": [["Ca", "4a", 0, 0, 0], ["La", "4b", 0.5, 0.5, 0.5], ["Cu", "4c", 0.25, 0.25, 0.25], ["Ge", "4d", 0.75, 0.75, 0.75]], "relaxed_in": "r²SCAN", "before_relaxation": {"source": "a calculated one from the Alexandria database", "space_group": "F-43m", "cell": {"a": 7.316}, "sites": [["Ca", "4a", 0, 0, 0], ["La", "4b", 0.5, 0.5, 0.5], ["Cu", "4c", 0.25, 0.25, 0.25], ["Ge", "4d", 0.75, 0.75, 0.75]]}}, "values": {"formation_energy_eV_per_atom": -0.495, "energy_above_hull_meV_per_atom": 117, "cohesive_energy_eV_per_atom": 3.94, "band_gap_eV": 0.0, "states_at_fermi_level_per_eV_per_atom": 0.26, "unenhanced_sommerfeld_coefficient_mJ_per_K2_per_mol_of_atoms": 0.61, "density_g_per_cm3": 5.4, "volume_Å3_per_atom": 24.23, "magnetic_order": "none", "dimensions_of_bonding": 3, "is_polar": false, "nearest_neighbours_Å": {"Ca–Cu": 3.16, "Ca–Ge": 3.16, "La–Cu": 3.16}, "neighbours": {"Ca": "4 Cu at 3.16 Å, 4 Ge at 3.16 Å and 6 La at 3.65 Å", "La": "4 Cu at 3.16 Å, 4 Ge at 3.16 Å and 6 Ca at 3.65 Å", "Cu": "4 La at 3.16 Å and 4 Ca at 3.16 Å", "Ge": "4 Ca at 3.16 Å and 4 La at 3.16 Å"}, "shortest_distances_of_other_pairs_Å": {"Cu–Ge": 3.65}, "lowest_mixture_of_other_formulas": [{"formula": "Ca2Ge", "space_group": "Pnma", "share_of_atoms": 0.341, "formation_energy_eV_per_atom": -0.723, "structure_is_from": "the Materials Project"}, {"formula": "La4Ge3", "space_group": "I-43d", "share_of_atoms": 0.318, "formation_energy_eV_per_atom": -0.974, "structure_is_by_analogy": true}, {"formula": "LaCu2", "space_group": "P6/mmm", "share_of_atoms": 0.204, "formation_energy_eV_per_atom": -0.195, "structure_is_from": "the Materials Project"}, {"formula": "CaCu5", "space_group": "P6/mmm", "share_of_atoms": 0.136, "formation_energy_eV_per_atom": -0.115, "structure_is_from": "the Materials Project"}], "energy_above_that_mixture_meV_per_atom": 117}, "notes_on_the_results": {"notes": ["No lower state came from starting with parallel spins.", "It has no gap, as the valence and conduction bands overlap, by at least 0.37 eV."]}, "run_times": {"relaxation_and_ground_state": ["The learned potential PET-MAD, first guess at the structure, which DFT may not use (4 atoms): 18 s on 4 vCPUs (AMD EPYC).", "r²SCAN single point, 4 runs (4 atoms): from 6 s (5×5×5 k-mesh, spin-polarised) to 9 s (7×7×7 k-mesh, spin-polarised, light settings) on 4 vCPUs (AMD EPYC), summing to 29 s.", "r²SCAN relaxation, 2 runs (4 atoms, 4 steps): 11 s (432 k-points) and 25 s (13×13×13 k-mesh) on 4 vCPUs (AMD EPYC).", "r²SCAN single point with band energies, 4 runs (4 atoms, 8×8×8 k-mesh): from 5 s (bands at 18 k-points) to 11 s (bands at 96 k-points) on 4 vCPUs (AMD EPYC), summing to 32 s.", "Together these used 7.7 vCPU-minutes."]}}